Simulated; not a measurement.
{"material": "Al0.75Sc0.25N with Zr on 6.25% of the cation sites and compensating vacancies on 2.08% of the cation sites, as a (0001) film at -1% biaxial strain", "series": ["Al0.75Sc0.25N with 3 X on cation sites and 1 cation vacancy, in a cell of 48 formula units, as a film at -1% strain: the element X changes", "Al0.75Sc0.25N with 3 Zr on cation sites and 1 cation vacancy, in a cell of 48 formula units, as a film: the strain changes"], "method": "Plane-wave PAW DFT in our DFT code, with static nuclei, in a neutral periodic cell of 48 formula units, Al32Sc12Zr3N48. Structures were searched with the learned potential PET-MAD, which also proposed the steps, and relaxed on r²SCAN+rVV10's forces at the k-point (¼, ¼, ¼). Values in r²SCAN, PBEsol and LDA are each relaxed again in that functional, on its own lattice, and HSE06's are single points on the r²SCAN+rVV10 structures. Energies, gaps and charges are taken on four k-points that include Γ, after a search for lower electronic states, which also tries spin in the main method, and in the others if the gap is narrow. A gap is between the last filled and the first empty level there, a defect's included. The smooth cutoff is centred at 570 eV, or 510 eV in HSE06. The film is a bulk cell with no surfaces, whose plane is held at this strain from the same composition's stress-free wurtzite phase (positive is tensile). Its height is free. The cations are in one fixed quasi-random arrangement. Coordinations are Hoppe's effective ones, with their weighted bond lengths. The dopants' and vacancies' sites aren't searched again in the reversed state, so it can differ in energy. Uniform reversal is a climbing elastic band on which the columns of atoms along c are held in step. The atoms are otherwise free. A barrier is its top over the starting state. That top wasn't tested for a second unstable direction, so a lower way may lie beside it. The polarisation is half the charge that a reversal moves along c, by Berry phases. Those phases, and the images' and the reversed state's energies, are at (¼, ¼, ¼). The steepest slope is the field along c at which the band's own path would run downhill throughout. Nothing is relaxed in a field, so it only estimates the intrinsic coercive field. Real films switch by nuclei and moving walls, at lower fields. The free path holds no atoms, and its barrier depends on the cell's size. It was searched with PET-MAD, on which its way between the saddles rests. The other methods have only the saddle that is highest in the main one.", "known_errors": ["The checks against measurements give mean differences, for r²SCAN+rVV10 unless another method is named. Our marks were set beforehand. A value's is in brackets, and changes between compositions or stresses have to be within 50% of their size, with 80% going the right way.", "The polarisation, against the remanent one of AlScN, AlBN, AlYN, AlGdN, GaScN and ZnMgO films: 7% off on 15 values (mark 10%); the changes are 37% off; 6 of 6 go the right way. This met our marks.", "The steepest slope of a uniform reversal's energy against its polarisation, in stress-free cells, against alloy films' coercive fields: 4.0 times as large on 9 values (mark 50%). This missed our marks. In clamped AlScN it's 6 times. Films switch by nuclei and moving walls.", "That slope's relative changes, against those of coercive fields: the changes are 39% off; 12 of 14 go the right way. This met our marks.", "Barriers have no measured values. Other dopants weren't checked, nor the effects of vacancies.", "VASP's r²SCAN+rVV10 differs by 1% on 6 barriers (of 228 meV per formula unit on average).", "In undoped crystals, on 24 barriers (of 409 meV per formula unit on average), the differences from the RPA are 3% for r²SCAN+rVV10, 4% for r²SCAN, 8% for PBEsol, 4% for LDA and 2% for HSE06.", "The free path is searched twice, the second time harder, and the lower sound one is kept. ", "Our DFT code warns that the Berry phases' mesh is coarse, but 2×2×4 k-points changed 7 polarisations by 0.2% at most.", "Another quasi-random arrangement of the dopants changed 12 uniform barriers by 4% on average, and 19 meV per formula unit at most."], "starting_state": {"r²SCAN+rVV10": {"a_A": 3.243, "c_A": 4.989, "c_over_a": 1.538, "mean_u": 0.3985, "least_and_most_buckling_of_a_column_A": [0.06, 0.63], "volume_per_cation_site_A3": 22.72, "by_element": {"Al": {"coordination": 4.0, "bond_A": 1.895, "bader_charge_e": 2.5}, "Sc": {"coordination": 4.0, "bond_A": 2.074, "bader_charge_e": 1.88}, "Zr": {"coordination": 4.4, "bond_A": 2.097, "bader_charge_e": 2.32}, "N": {"coordination": 3.7, "bond_A": 1.935, "bader_charge_e": -2.28}}, "mean_stress_in_the_plane_GPa": -3.2}, "gap_eV": {"r²SCAN+rVV10": 2.78, "HSE06": 3.59}}, "uniform_reversal": {"by the layered hexagonal structure": {"motion": "Each buckled layer flattens, and buckles the other way.", "barrier_meV_per_formula_unit": {"r²SCAN+rVV10": 259.9, "r²SCAN": 267.7, "PBEsol": 215.2, "LDA": 213.8, "HSE06": 255.2}, "polarisation_uC_per_cm2": {"r²SCAN+rVV10": 108.3, "r²SCAN": 108.9, "PBEsol": 106.5, "LDA": 107.0}, "steepest_slope_as_a_field_there_and_back_MV_per_cm": {"r²SCAN+rVV10": [24.3, 23.9], "r²SCAN": [24.6, 24.3], "PBEsol": [20.7, 20.4], "LDA": [21.2, 20.7]}, "reversed_state's_energy_meV_per_formula_unit": {"r²SCAN+rVV10": 9.9, "r²SCAN": 9.3, "PBEsol": 8.7, "LDA": 9.7}, "r²SCAN+rVV10": {"anions'_mean_travel_against_the_cations_A": 1.028, "effective_charge_of_an_anion_over_that_travel_e": -2.99, "images": {"charge_switched_uC_per_cm2": [0.0, 6.0, 15.8, 31.2, 53.4, 80.0, 109.1, 137.1, 163.4, 185.3, 200.8, 210.8, 216.7], "energy_meV_per_formula_unit": [0.0, 9.6, 39.5, 91.7, 163.9, 231.4, 259.5, 233.5, 168.8, 98.5, 47.2, 18.5, 9.9], "largest_force_left_eV_per_A": 0.04}}, "top": {"r²SCAN+rVV10": {"a_A": 3.243, "c_A": 4.561, "c_over_a": 1.406, "mean_u": 0.501, "least_and_most_buckling_of_a_column_A": [-0.04, 0.05], "volume_per_cation_site_A3": 20.77, "by_element": {"Al": {"coordination": 3.4, "bond_A": 1.839, "bader_charge_e": 2.52}, "Sc": {"coordination": 4.2, "bond_A": 2.036, "bader_charge_e": 1.85}, "Zr": {"coordination": 4.4, "bond_A": 2.041, "bader_charge_e": 2.3}, "N": {"coordination": 3.4, "bond_A": 1.887, "bader_charge_e": -2.28}}, "mean_stress_in_the_plane_GPa": -26.6}, "gap_eV": {"r²SCAN+rVV10": 1.94, "HSE06": 2.69}}}}, "lowest_free_path_found": {"search": "PET-MAD relaxed 10 paths, towards 1 reversed state. The one that was kept, by its r²SCAN+rVV10 top, began as the route by the layered hexagonal structure, taken by single columns. It has 18 high summits in PET-MAD, of which r²SCAN+rVV10 refined 1.", "barrier_meV_per_formula_unit": {"r²SCAN+rVV10": 64.5, "r²SCAN": 62.7, "PBEsol": 60.5, "LDA": 62.3, "HSE06": 61.1}, "r²SCAN+rVV10": {"barrier_eV_per_cell": 3.1, "barrier_over_the_lowest_uniform_one": 0.25, "columns_at_the_top": {"under a fifth of the way": 13, "on their way": 2, "over four fifths of the way": 9}}, "top": {"r²SCAN+rVV10": {"a_A": 3.243, "c_A": 5.0, "c_over_a": 1.542, "mean_u": 0.4815, "least_and_most_buckling_of_a_column_A": [-0.62, 0.62], "volume_per_cation_site_A3": 22.77, "by_element": {"Al": {"coordination": 3.9, "bond_A": 1.883, "bader_charge_e": 2.5}, "Sc": {"coordination": 4.0, "bond_A": 2.071, "bader_charge_e": 1.89}, "Zr": {"coordination": 4.4, "bond_A": 2.097, "bader_charge_e": 2.33}, "N": {"coordination": 3.6, "bond_A": 1.925, "bader_charge_e": -2.28}}, "mean_stress_in_the_plane_GPa": -5.6}, "gap_eV": {"r²SCAN+rVV10": 2.62, "HSE06": 3.46}}}, "changes": {"from": "Al0.75Sc0.25N with Zr on 6.25% of the cation sites and compensating vacancies on 2.08% of the cation sites, as a (0001) film at 0% biaxial strain", "the barrier to uniform reversal by the layered hexagonal structure, in meV per formula unit": {"r²SCAN+rVV10": 57.4, "r²SCAN": 56.5, "PBEsol": 55.1, "LDA": 57.0, "HSE06": 56.3, "methods_agree_on_the_sign": "yes"}, "the barrier on the lowest free path found, in meV per formula unit": {"r²SCAN+rVV10": 7.4, "r²SCAN": 6.6, "PBEsol": 8.2, "LDA": 8.9, "HSE06": 6.9, "methods_agree_on_the_sign": "yes"}, "the polarisation that reverses by the layered hexagonal structure, in μC/cm²": {"r²SCAN+rVV10": 6.7, "r²SCAN": 6.5, "PBEsol": 7.4, "LDA": 7.6, "methods_agree_on_the_sign": "yes"}}, "r²SCAN+rVV10_structure_at_the_top_by_the_layered_hexagonal_structure": {"cell_A": [[9.729, 0.0, 0.0], [0.0, 11.234, 0.0], [0.0, 0.0, 9.122]], "fractional_positions": {"Al": "0.9983 0.0060 0.9763; 0.1553 0.2564 0.9727; 0.0025 0.1623 0.2301; 0.1706 0.4081 0.2289; 0.9971 0.9995 0.4720; 0.1583 0.2503 0.4725; 0.9966 0.1617 0.7178; 0.1641 0.4178 0.7146; 0.0023 0.4943 0.9788; 0.1641 0.9256 0.2250; 0.0009 0.4981 0.4674; 0.1623 0.7528 0.4803; 0.9959 0.6690 0.7210; 0.1607 0.9200 0.7223; 0.3305 0.1726 0.2233; 0.5039 0.4088 0.2442; 0.5053 0.2436 0.4706; 0.3293 0.4954 0.9718; 0.5003 0.7503 0.9676; 0.4987 0.9217 0.2264; 0.5005 0.7578 0.4861; 0.5011 0.9188 0.7237; 0.8401 0.2435 0.9855; 0.6651 0.1596 0.2254; 0.6701 0.9968 0.4736; 0.8336 0.2374 0.4650; 0.6702 0.1554 0.7229; 0.8329 0.7541 0.9581; 0.8340 0.9234 0.2307; 0.8340 0.7565 0.4916; 0.6709 0.6753 0.7023; 0.8380 0.9202 0.7188", "Sc": "0.1601 0.7515 0.9645; 0.3282 0.0054 0.9744; 0.5041 0.2537 0.9744; 0.3302 0.0009 0.4728; 0.3266 0.1757 0.7211; 0.5175 0.4189 0.6883; 0.3364 0.6657 0.2211; 0.3347 0.4962 0.4670; 0.3336 0.6666 0.7224; 0.6726 0.9913 0.9757; 0.8286 0.4070 0.2447; 0.6619 0.6640 0.2669", "Zr": "0.9943 0.6705 0.2269; 0.8399 0.4104 0.7049; 0.6708 0.5101 0.9769", "N": "0.9989 0.0010 0.2274; 0.1631 0.2466 0.2265; 0.0012 0.1607 0.4708; 0.1557 0.4112 0.4701; 0.0006 0.0015 0.7217; 0.1423 0.2591 0.7205; 0.0012 0.1662 0.9782; 0.1649 0.4186 0.9749; 0.0112 0.4918 0.2266; 0.1656 0.7651 0.2221; 0.9983 0.6657 0.4742; 0.1518 0.9120 0.4721; 0.0124 0.5102 0.7210; 0.1515 0.7577 0.7260; 0.9816 0.6558 0.9753; 0.1535 0.9239 0.9763; 0.3317 0.0069 0.2263; 0.5016 0.2433 0.2241; 0.3294 0.1805 0.4761; 0.5089 0.4042 0.4662; 0.3301 0.9923 0.7227; 0.5165 0.2423 0.7222; 0.3177 0.1817 0.9708; 0.4925 0.4259 0.9746; 0.3355 0.4839 0.2246; 0.4988 0.7634 0.2300; 0.3309 0.6812 0.4764; 0.5093 0.9185 0.4770; 0.3285 0.4894 0.7172; 0.5095 0.7573 0.7238; 0.3414 0.6597 0.9716; 0.4938 0.9083 0.9745; 0.6661 0.9972 0.2264; 0.8330 0.2300 0.2315; 0.6672 0.1588 0.4698; 0.8504 0.4014 0.4762; 0.6691 0.9938 0.7243; 0.8313 0.2302 0.7197; 0.6813 0.1662 0.9796; 0.8489 0.4040 0.9741; 0.6577 0.4937 0.2063; 0.8269 0.7650 0.2305; 0.6677 0.6829 0.4893; 0.8353 0.9199 0.4788; 0.6822 0.5178 0.7417; 0.8381 0.7557 0.7193; 0.6681 0.6881 0.9683; 0.8522 0.9110 0.9719"}}, "run_times": ["one route's r²SCAN+rVV10 relaxations and elastic bands in our DFT code, with starts and steps from PET-MAD (95 atoms): 628 s on 8 vCPUs (AMD EPYC 9755).", "a search for paths with PET-MAD, and its r²SCAN+rVV10 saddles in our DFT code, 2 runs (95 atoms): 2,848 to 6,693 s each on 16 vCPUs (AMD EPYC 9755, Intel Xeon 6975P-C).", "r²SCAN+rVV10 single points in our DFT code, with a search for lower electronic states and Bader charges (95 atoms): 596 s on 8 vCPUs (AMD EPYC 9755).", "the phases, bands and saddle relaxed again in r²SCAN, in our DFT code, with steps from PET-MAD (95 atoms): 678 s on 8 vCPUs (AMD EPYC 9755).", "r²SCAN single points in our DFT code, with a search for lower electronic states (95 atoms): 288 s on 8 vCPUs (AMD EPYC 9755).", "the phases, bands and saddle relaxed again in PBEsol, in our DFT code, with steps from PET-MAD (95 atoms): 368 s on 8 vCPUs (AMD EPYC 9755).", "PBEsol single points in our DFT code, with a search for lower electronic states (95 atoms): 49 s on 8 vCPUs (AMD EPYC 9755).", "the phases, bands and saddle relaxed again in LDA, in our DFT code, with steps from PET-MAD (95 atoms): 412 s on 8 vCPUs (AMD EPYC 9755).", "LDA single points in our DFT code, with a search for lower electronic states (95 atoms): 40 s on 8 vCPUs (AMD EPYC 9755).", "HSE06 single points in our DFT code, with a search for lower electronic states (95 atoms): 26 s on one H100.", "r²SCAN+rVV10 single points in our DFT code, with a search for lower electronic states and Berry phases (95 atoms): 468 s on 8 vCPUs (AMD EPYC 9755).", "r²SCAN single points in our DFT code, with a search for lower electronic states and Berry phases (95 atoms): 454 s on 8 vCPUs (AMD EPYC 9755).", "PBEsol single points in our DFT code, with a search for lower electronic states and Berry phases (95 atoms): 117 s on 8 vCPUs (AMD EPYC 9755).", "LDA single points in our DFT code, with a search for lower electronic states and Berry phases (95 atoms): 100 s on 8 vCPUs (AMD EPYC 9755)."]}